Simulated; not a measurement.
{"formula": "SrCoRuSi2", "space_group": "I-4m2", "property": "electric field gradients and quadrupole couplings", "method": {"name": "r²SCAN", "program": "dft", "known_error": "In our tests on 74 crystals, 83 quadrupole couplings of various elements lay typically 10% from the measured ones, and within 25% four times in five, though small ones can be far off."}, "notes": ["The gradients are for atoms at rest. Vzz is the tensor's principal value of largest size. A coupling is the size of eQVzz/h, for the isotope's tabulated quadrupole moment Q (Stone, IAEA, INDC(NDS)-0833, 2021).", "The remaining notes are on the crystal's structure and ground state.", "r²SCAN puts the magnetic metals Cr, Fe and Co too low in energy beside many of their compounds, so one that has been made can seem unstable, most of all where that element is among its competing phases."], "caution": "Some of these results are doubtful; see the notes after them.", "structure": {"cell": {"a": 4.078, "c": 10.5}, "sites": [["Sr", "2a", 0, 0, 0], ["Co", "2c", 0, 0.5, 0.25], ["Ru", "2d", 0, 0.5, 0.75], ["Si", "4e", 0, 0, 0.3536]], "relaxed_in": "r²SCAN", "starting_structure": "a calculated one from the Alexandria database"}, "values": {"sites": {"Sr": {"Vzz_1e21_V_per_m2": -6.88, "asymmetry": 0.0, "isotope": "87Sr", "quadrupole_coupling_size_MHz": 50.8, "highest_NQR_line_MHz": 8.46}, "Co": {"Vzz_1e21_V_per_m2": -1.3, "asymmetry": 0.0, "Vzz_axis": "along c", "isotope": "59Co", "quadrupole_coupling_size_MHz": 13.2, "highest_NQR_line_MHz": 2.82}, "Ru": {"Vzz_1e21_V_per_m2": 3.92, "asymmetry": 0.0, "isotope": "101Ru", "quadrupole_coupling_size_MHz": 43.6, "highest_NQR_line_MHz": 13.1}, "Si": {"Vzz_1e21_V_per_m2": 3.67, "asymmetry": 0.58}}}, "ground_state": {"method": "r²SCAN", "program": "dft", "energy_above_hull_meV_per_atom": 19, "magnetic_order": "none"}, "notes_on_the_results": {"notes": ["By Löwdin's projections, Co's d orbitals hold 8.01 electrons, and dxy + dx²−y² − (dxz + dyz)/2 − dz² is −0.22, with z along the axis of Vzz. These counts move charge from anions to cations, so they compare only between sites with like neighbours, and to about 0.03 electron. A positive imbalance makes Vzz more positive, but uneven p orbitals, which aren't counted, often outweigh it.", "At Sr, Ru and Si, a coarser mesh of k-points may change the gradient by up to a quarter, or by 0.04 × 10²¹ V/m² where it is small."]}, "run_times": {"this_property": ["r²SCAN single point with electric field gradients, 2 runs (5 atoms): 25 s (2,048 k-points) and 35 s (4,608 k-points) on 4 vCPUs (AMD EPYC).", "r²SCAN single point (5 atoms, 972 k-points): 16 s on 4 vCPUs (AMD EPYC).", "Together these used 5.1 vCPU-minutes."]}}